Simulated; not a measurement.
{"title": "A matched pair for the selective deposition of Co: CCTBA, with SiMe₃(NMe₂) as the inhibitor, on Co(0001) and on SiO₂", "precursor": "CCTBA [dicobalt hexacarbonyl tert-butylacetylene]", "inhibitor": "SiMe₃(NMe₂) [(dimethylamino)trimethylsilane]", "co-reactant": "H₂ [hydrogen]", "series": ["Selective deposition: CCTBA [dicobalt hexacarbonyl tert-butylacetylene], after SiMe₃(NMe₂) [(dimethylamino)trimethylsilane], on two surfaces. The first is each member in turn, and the second is amorphous SiO₂ with 4.1 OH per nm²", "Selective deposition: each precursor, after SiMe₃(NMe₂) [(dimethylamino)trimethylsilane], on two surfaces. The first is bare Co(0001), and the second is amorphous SiO₂ with 4.1 OH per nm²"], "method": "Plane-wave PAW DFT, on periodic slabs. Learned potentials quenched any glass and proposed the poses and paths, and r²SCAN+rVV10 refined the lowest, so it gives the structures, bond lengths and charges. The other functionals' energies are single points on those structures, with hybrids only where the slab has a gap. A lower pose or path may exist, and only a few sorts of first reaction were searched. On a layer those were up to three sorts at what is left of the surface, and one attack on the inhibitor.", "known_errors": "Such calculations failed our test of whether they predict a measured selectivity. A kinetic rule, which we fixed beforehand, turned their energies into a call of growth on one surface, on the other, or with no selectivity. It was right for 22 of 50 published cases (44%), where always saying “no selectivity” is right for 25. Of the 25 selective cases it got 6 and had 3 backwards, and it called 9 of the other 25 selective. Where all the functionals agreed it was right for 19 of 38. On 24 further cases it got 11, as does that same guess. This tests the slabs, the energies and that rule together, and says nothing of any one energy's accuracy. The simpler comparisons of rates that are given here weren't tested themselves, and neither they nor the methods' agreement should be read as a forecast of whether or where a film grows. Each surface is one small, ideal patch, which is taken to stay as it is. A rate is that of the most reactive site that was found, however scarce, so a face with few such sites can seem as reactive as one with many. Steps, grain boundaries, dirt, later reactions, the precursor's decomposition in the gas and the growth of nuclei are left out, so a ratio of first steps' rates isn't a film's selectivity. This method's transition states missed our check against measurements: r²SCAN+rVV10 put 18 of 19, mostly of small molecules on silicon and metals, lower against the gas than experiments do, and was off by 0.38 eV on average (76% of their mean size, or 3.7 decades in a rate at 250 °C), and rev-vdW-DF2 by 0.30 eV (59%). A second check judged r²SCAN+rVV10's mean errors by pass marks that we fixed beforehand. Its measurements are mostly of small molecules, and its desorptions mostly of weakly bound ones, near 200 K. The 55 free-energy barriers to desorption from metals were 22% off, mostly too high, which passes, but is no better than guessing one value for all (rev-vdW-DF2 was 30% off, mostly too low, and misses). Without Au and Ag r²SCAN+rVV10's error is 32%, which would miss. The 31 on bare oxides and graphite were 18% off, which passes (rev-vdW-DF2 was 29% off, and misses). The 20 prefactors of desorption were 1.5 decades off, mostly too high, which only just passes, but is no better than guessing one value for all. The 16 free-energy barriers to a first reaction on metals were 26% off, mostly too low, which misses (rev-vdW-DF2 was 26% off, mostly too low, and misses). The 14 free-energy barriers to a layer's decomposition on metals were 51% off, mostly too high, which misses, and is no better than guessing one value for all (rev-vdW-DF2 was 50% off, and misses). The worst was four times too high, in a perfect layer that left its fragments no free site, and 3 more layers gave no value. The 10 chances that a precursor reacts at a collision were 4.2 decades off, too high in 8, which misses, and is no better than guessing one value for all (rev-vdW-DF2 was 4.0 decades off, too high in 8, and misses). About half of those references are our estimates from the dose that saturates a face, whereas the calculation is for its best site. The 12 chances that H₂ or CH₄ reacts at a collision with a metal were 1.6 decades off, too high in 12, which passes (rev-vdW-DF2 was 1.0 decades off, too high in 10, and passes). The 43 full layers' densities were 27% off, which misses. On metals the outcome was right for 42 of 43 molecules that react on heating, and 18 of 27 that leave whole, which misses. Another 5 of its slowest cases hadn't ended. No rate was checked for a precursor of Mo, Ru or Hf, on a native oxide, or for any precursor on a layer. The SiO₂ slab isn't in its lowest form. The values here count from the slab as it was prepared, unless they say otherwise.", "definitions": "Energies are electronic ones, in eV, with no zero-point term. A binding energy, a top and a reaction energy count from the surface and the molecule apart, and are negative where they lie lower. A reaction's top is its highest saddle, or what stands in for one, and its products may lie higher still. Its barrier is that top above the whole molecule's bound state, as it's given. No barrier was searched between that state and the gas or a path's start, so the desorption barrier is taken as the binding's size. A reaction's values are those of the site where its path was followed, and its product may lie lower at another. A table of the fastest reaction's rates takes each method's own fastest at each temperature. But on a layer each reaction's way in from the gas was followed too, and gives the top where it's the harder step. A layer's loss counts from the intact layer, with any co-reactant apart. It's that of one of the better-held molecules, so a weaker one may go sooner, and the last ones later. A method that has no value for it is given r²SCAN+rVV10's in the fates. Those and the uptakes are a freshly dosed layer's, before any co-reactant. A star marks what is bound to the surface, and ·H a molecule or ligand that has taken up a hydrogen.", "rates": {"about": "Rates are by transition-state theory, from each named method's energies on r²SCAN+rVV10's structures, with a value for each temperature. The spread is the range of the methods' logarithms. rev-vdW-DF2 and optB88-vdW are close kin, so their agreement shows little. Gases are ideal, with their translation, rigid rotation, symmetry number and spin. Calculated vibrations are r²SCAN+rVV10's harmonic ones, of the whole molecule and of the surface's light atoms that it engages. A small imaginary one counts as real, and any under 50 cm⁻¹ is raised to that. Vibrations from the clean face are r²SCAN+rVV10's harmonic ones for the same sort of state without the inhibitor, so they leave out any entropy that crowding takes. Estimated vibrations come from a rule of ours, which turns a gas's rigid motions into soft vibrations and is fitted to calculated ones, so their prefactors are only typical ones. On 919 calculated states, most of them outside that fit, it misses the free energy's thermal part by 12% on average (about 13-fold in a rate at 280 °C), and by far more with bulky ligands, so it's shifted to match a like calculated state where there is one. For a bulky precursor that is bonded or reacting on an insulator's layer, that shift instead comes from fits of ours to how tightly its structure is held, made on about 4,000 calculated states. With each face left out in turn, they miss those states' thermal part by 5% on average (about threefold in a rate at 250 °C). They're less sure in the most crowded states, and at a top that is no saddle. On a conductor's layer the same fits are used, and are less sure, since they were made on insulators. They're corrected there by half of their mean miss on the clean face, for that precursor or else for others. Every site is taken to cover 0.2 nm², to match the calculated one, to ignore its neighbours and to trap each molecule that strikes it while it's empty. Desorption follows from that by detailed balance. “At once” marks a constant over kT/h, about 10¹³ s⁻¹, where this theory fails and no spread is given. A reaction's rate is how fast an unreacted site is converted for good, if that were its only reaction. A product can fall back until its by-product leaves, or until a further step uses it up, which is assumed to take a second. Only the time that a site spends unreacted is counted, so a rate can exceed that step's. A reaction with no barrier, whose product lies below the bound molecule, is taken straight from the gas, with no wait as that molecule, so its rate is an upper limit. A layer's group that leaves as a molecule counts as lost only once it's in the gas. An H atom that splits off an arriving molecule on a metal is assumed not to return. The rate includes the wait for a molecule, so it can't exceed the collisions, and methods that all reach that limit may still differ on the barrier. Tunnelling, other conformers and a weakly bound molecule's free gliding are left out, so the spread isn't the whole error. These are single steps on an ideal face, and not rates of growth.", "celsius": [150, 250, 350], "pressures_Pa": {"inhibitor": 100, "co-reactant": 100}}, "surfaces": {"Co(0001)": {"is": "bare Co(0001)", "work_function_eV": {"r²SCAN+rVV10": 5.1}}, "SiO₂": {"is": "amorphous SiO₂ with 4.1 OH per nm²", "note": "This is one patch of 1.5 nm² of one glass, whose sites differ from each other and from other patches'. It has strained small rings, and hollows about 5 Å deep.", "slab's_band_edges_from_the_vacuum_eV": {"r²SCAN+rVV10": {"highest_filled": -8.15, "lowest_empty": -1.93}, "HSE06-D3(BJ)": {"highest_filled": -9.09, "lowest_empty": -1.75}}}}, "precursor_on_the_clean_surfaces": {"Co(0001)": {"cell": "1.47 nm², 112 atoms before the gas, 3×3 k-points and 540 eV", "whole_molecule": {"held_by": "14 bonds between its C and the face's Co, 1 bond between its H and the face's Co, 6 bonds between its Co and the face's Co and 4 bonds between its O and the face's Co", "shortest_distances_Å": {"its C to the face's Co": 1.94, "its H to the face's Co": 1.62, "its Co to the face's Co": 2.41}, "its_most_stretched_bond": "C–Co, by 18%", "bader_charge_of_the_bound_molecule_e": -2.5, "binding_energy_eV": {"r²SCAN+rVV10": -4.59, "rev-vdW-DF2": -4.37, "optB88-vdW": -4.0, "spread": "0.59 eV (13%)"}, "vibrations": "calculated", "desorption": {"log10_prefactor_per_second_at_250_C": 21.4, "log10_rate_constant_per_second": {"r²SCAN+rVV10": [-34.6, -23.8, -16.6], "rev-vdW-DF2": [-32.0, -21.8, -14.9], "optB88-vdW": [-27.6, -18.2, -11.9], "spread": [7.0, 5.6, 4.7]}}}, "fastest_reaction_by_r²SCAN+rVV10_at_250_C": {"equation": "CCTBA → C₁₂H₉Co₂O₆* + H*, by C–H scission", "sort": "scission of one of its C–H bonds", "lengths_at_its_top_Å": {"C–H, parting": 1.48}, "bader_charge_of_the_gas's_atoms_at_its_end_e": -2.89, "reaction_energy_eV": {"r²SCAN+rVV10": -5.08, "rev-vdW-DF2": -4.8, "optB88-vdW": -4.45, "spread": "0.63 eV (12%)"}, "vibrations": "calculated and estimated", "log10_prefactor_per_second_at_250_C": 13.0}, "other_reactions": [{"equation": "CCTBA → Co₂(CO)₅(C₆H₁₀)* + CO*", "doubts": ["Some of these results are doubtful; see the notes after them."], "r²SCAN+rVV10": {"reaction_energy_eV": -4.27}, "notes_on_the_results": {"doubts": ["Its top is a constrained structure, and no saddle.", "At 250 °C its product mostly falls back."]}}]}, "SiO₂": {"cell": "1.45 nm², 101 atoms before the gas, 1×1 k-points and 540 eV", "whole_molecule": {"held_by": "2 hydrogen bonds between its O and the face's H", "shortest_distances_Å": {"its O to the face's H": 2.08}, "bader_charge_of_the_bound_molecule_e": 0.0, "binding_energy_eV": {"r²SCAN+rVV10": -1.11, "rev-vdW-DF2": -0.89, "optB88-vdW": -1.36, "HSE06-D3(BJ)": -1.17, "ωB97M-V": -1.16, "spread": "0.47 eV (42%)"}, "vibrations": "calculated", "desorption": {"log10_prefactor_per_second_at_250_C": 19.5, "log10_rate_constant_per_second": {"r²SCAN+rVV10": [7.7, 9.9, 11.5], "rev-vdW-DF2": [10.2, 12.0, "at once"], "optB88-vdW": [4.7, 7.5, 9.4], "HSE06-D3(BJ)": [7.0, 9.4, 11.0], "ωB97M-V": [7.1, 9.5, 11.1], "spread": [5.5, 4.5, null]}}}, "fastest_reaction_by_r²SCAN+rVV10_at_250_C": {"equation": "CCTBA → Co₂(CO)₅(C₆H₁₀)* + CO", "doubts": ["Its top is the highest structure on the lowest way through all that DFT's search calculated, and may be no true saddle.", "Some of these results are doubtful; see the notes after them."], "sort": "loss of its CO to the gas", "lengths_at_its_top_Å": {"Co–C, parting": 3.62, "Co–O, forming": 3.87}, "reaction_energy_with_the_by_product_in_the_gas_eV": {"r²SCAN+rVV10": 0.64, "rev-vdW-DF2": 0.72, "optB88-vdW": 0.42, "HSE06-D3(BJ)": 0.54, "ωB97M-V": 0.4, "spread": "0.32 eV (50%)"}, "the_same_with_the_product_settled_to_a_lower_form_which_the_rates_do_not_use_eV": {"r²SCAN+rVV10": 0.29, "rev-vdW-DF2": 0.41, "optB88-vdW": -0.07, "HSE06-D3(BJ)": 0.12, "ωB97M-V": -0.03, "spread": "0.48 eV (166%)"}, "desorption_barrier_of_the_by_product_eV": {"r²SCAN+rVV10": 0.25, "rev-vdW-DF2": 0.21, "optB88-vdW": 0.34, "HSE06-D3(BJ)": 0.27, "ωB97M-V": 0.27, "spread": "0.13 eV (52%)"}, "vibrations": "calculated and estimated", "log10_prefactor_per_second_at_250_C": 15.2, "notes_on_the_results": {"doubts": ["An approximate top stands in for its transition state, so its rate is rough.", "Its top has no imaginary vibration among the atoms that were moved, so it's very flat, or needs more of the face to move."]}}, "other_reactions": [{"equation": "O–H* + CCTBA → O–Co₂(CO)₆(C₆H₁₀·H)*", "r²SCAN+rVV10": {"reaction_energy_eV": -0.41}, "notes_on_the_results": {"doubts": ["At 250 °C its product mostly falls back."]}}]}}, "inhibitor_on_the_clean_surfaces": {"Co(0001)": {"cell": "0.84 nm², 64 atoms before the gas, 3×3 k-points and 510 eV", "whole_molecule": {"held_by": "1 bond between its N and the face's Co", "shortest_distances_Å": {"its N to the face's Co": 2.25}, "its_most_stretched_bond": "Si–N, by 5%", "bader_charge_of_the_bound_molecule_e": -0.02, "binding_energy_eV": {"r²SCAN+rVV10": -1.08, "rev-vdW-DF2": -0.84, "optB88-vdW": -0.97, "spread": "0.24 eV (22%)"}, "vibrations": "calculated", "desorption": {"log10_prefactor_per_second_at_250_C": 18.4, "log10_rate_constant_per_second": {"r²SCAN+rVV10": [6.3, 8.7, 10.2], "rev-vdW-DF2": [9.2, 11.0, 12.2], "optB88-vdW": [7.7, 9.8, 11.1], "spread": [2.9, 2.3, 2.0]}}}, "fastest_reaction_by_r²SCAN+rVV10_at_250_C": {"equation": "SiMe₃(NMe₂) → C₅H₁₄NSi* + H*, by C–H scission", "doubts": ["Some of these results are doubtful; see the notes after them."], "sort": "scission of one of its C–H bonds", "lengths_at_its_top_Å": {"C–H, parting": 1.79}, "bader_charge_of_the_gas's_atoms_at_its_end_e": -0.66, "reaction_energy_eV": {"r²SCAN+rVV10": -1.29, "rev-vdW-DF2": -0.97, "optB88-vdW": -0.95, "spread": "0.34 eV (26%)"}, "vibrations": "calculated", "log10_prefactor_per_second_at_250_C": 13.8, "notes_on_the_results": {"doubts": ["By r²SCAN+rVV10 at 250 °C its H could return within a second, so its rate holds only if that H is carried off.", "Its reaction energy is that of a lower form of the product, to which no way was calculated."]}}, "other_reactions": [{"equation": "SiMe₃(NMe₂) → SiMe₃* + NMe₂*", "doubts": ["Some of these results are doubtful; see the notes after them."], "r²SCAN+rVV10": {"reaction_energy_eV": -1.26}, "notes_on_the_results": {"doubts": ["No path was found.", "On its path the molecule comes near its periodic image, so the values include that contact."]}}]}, "SiO₂": {"cell": "1.45 nm², 101 atoms before the gas, 1×1 k-points and 540 eV", "whole_molecule": {"held_by": "1 hydrogen bond between its N and the face's H", "shortest_distances_Å": {"its N to the face's H": 1.61}, "its_most_stretched_bond": "Si–N, by 3%", "bader_charge_of_the_bound_molecule_e": 0.12, "binding_energy_eV": {"r²SCAN+rVV10": -1.08, "rev-vdW-DF2": -1.06, "optB88-vdW": -1.3, "HSE06-D3(BJ)": -1.18, "ωB97M-V": -1.06, "spread": "0.24 eV (22%)"}, "vibrations": "calculated", "desorption": {"log10_prefactor_per_second_at_250_C": 18.4, "log10_rate_constant_per_second": {"r²SCAN+rVV10": [6.5, 8.8, 10.3], "rev-vdW-DF2": [6.8, 9.0, 10.5], "optB88-vdW": [4.0, 6.7, 8.6], "HSE06-D3(BJ)": [5.4, 7.9, 9.6], "ωB97M-V": [6.9, 9.1, 10.6], "spread": [2.9, 2.4, 2.0]}}}, "fastest_reaction_by_r²SCAN+rVV10_at_250_C": {"equation": "O–H* + SiMe₃(NMe₂) → O–SiMe₃* + HNMe₂", "doubts": ["Some of these results are doubtful; see the notes after them."], "sort": "exchange of its NMe₂ with the face's O–H", "lengths_at_its_top_Å": {"O–H, parting": 2.16, "H–N, forming": 1.02, "Si–O, forming": 1.93}, "reaction_energy_with_the_by_product_in_the_gas_eV": {"r²SCAN+rVV10": -0.99, "rev-vdW-DF2": -0.92, "optB88-vdW": -1.02, "HSE06-D3(BJ)": -1.01, "ωB97M-V": -1.0, "spread": "0.10 eV (10%)"}, "desorption_barrier_of_the_by_product_eV": {"r²SCAN+rVV10": 0.51, "rev-vdW-DF2": 0.47, "optB88-vdW": 0.66, "HSE06-D3(BJ)": 0.54, "ωB97M-V": 0.54, "spread": "0.19 eV (37%)"}, "vibrations": "calculated", "log10_prefactor_per_second_at_250_C": 12.1, "notes_on_the_results": {"doubts": ["An approximate top stands in for its transition state, so its rate is rough.", "Its top is a saddle that a separate search of ours found, and wasn't converged again here."]}}}}, "inhibitor_layers": {"Co(0001)": {"form": "a layer of SiC₅H₁₄N from SiMe₃(NMe₂), held by N–Co and C–Co bonds (SiMe₃(NMe₂) → SiC₅H₁₄N* + ½ H₂)", "molecules_in_the_cell": 3, "molecules_per_nm2": 2.0, "height_Å": 5.9, "bonds_to_the_face": {"C–Co": {"for_each_molecule": 3.0, "mean_Å": 2.2}, "N–Co": {"for_each_molecule": 1.0, "mean_Å": 2.1}}, "share_of_the_face_hidden_from_above": 0.81, "widest_opening_from_above_Å": 2.8, "widest_opening_with_one_missing_Å": 6.4, "energy_of_adding_the_first_eV": {"r²SCAN+rVV10": -0.88, "rev-vdW-DF2": -0.63, "optB88-vdW": -0.64, "spread": "0.25 eV (28%)"}, "loss_by_heat": {"equation": "C₅H₁₄NSi* → CH₃* + C₄H₁₁NSi*", "doubts": ["Only the scission of one of each molecule's Si–C bonds was searched. Its other bonds may part far sooner.", "Some of these results are doubtful; see the notes after them."], "reaction_energy_eV": {"r²SCAN+rVV10": 0.1, "rev-vdW-DF2": 0.13, "optB88-vdW": 0.28, "spread": "0.18 eV (180%)"}, "vibrations": "calculated and estimated", "log10_rate_of_crossing_its_top_per_molecule_per_second": {"r²SCAN+rVV10": [0.6, 2.9, 4.4], "rev-vdW-DF2": [1.9, 3.9, 5.3], "optB88-vdW": [0.7, 3.0, 4.5], "spread": [1.3, 1.0, 0.9]}, "notes_on_the_results": {"doubts": ["By r²SCAN+rVV10 at 250 °C its product mostly falls back, so its rate of crossing is an upper limit on its decomposing by this path.", "In C₅H₁₄NSi* → CH₃* + C₄H₁₁NSi* nothing was followed to the gas. Its products lie where the path ended, which may be far above their lowest places. So the molecule may decompose nearly as fast as it crosses that top."]}}}, "SiO₂": {"form": "a layer of SiC₃H₉ from SiMe₃(NMe₂), held by Si–O bonds, in place of some of the face's H (SiMe₃(NMe₂) + H* → SiC₃H₉* + C₂H₇N)", "molecules_in_the_cell": 4, "molecules_per_nm2": 2.8, "height_Å": 3.1, "bonds_to_the_face": {"Si–O": {"for_each_molecule": 1.0, "mean_Å": 1.67}}, "share_of_the_face_hidden_from_above": 0.79, "widest_opening_from_above_Å": 3.2, "widest_opening_with_one_missing_Å": 5.1, "face's_protons_left_in_the_cell": {"O–H": 2}, "energy_of_adding_the_first_eV": {"r²SCAN+rVV10": -1.06, "rev-vdW-DF2": -0.97, "optB88-vdW": -1.11, "HSE06-D3(BJ)": -1.12, "ωB97M-V": -1.06, "spread": "0.15 eV (14%)"}, "loss_by_heat": {"equation": "C₃H₉OSi* + H* → C₃H₁₀OSi", "doubts": ["Some of these results are doubtful; see the notes after them."], "reaction_energy_with_the_by_product_in_the_gas_eV": {"r²SCAN+rVV10": 2.16, "rev-vdW-DF2": 1.95, "optB88-vdW": 2.21, "HSE06-D3(BJ)": 2.31, "ωB97M-V": 2.17, "spread": "0.36 eV (17%)"}, "vibrations": "calculated and estimated", "log10_rate_per_molecule_per_second": {"r²SCAN+rVV10": [-5.6, -1.4, 1.1], "rev-vdW-DF2": [-3.7, -0.4, 1.9], "optB88-vdW": [-6.0, -1.5, 1.2], "HSE06-D3(BJ)": [-7.2, -2.5, 0.2], "ωB97M-V": [-5.7, -1.7, 0.8], "spread": [3.5, 2.1, 1.7]}, "notes_on_the_results": {"doubts": ["Its top has no imaginary vibration among the atoms that were moved, so it's very flat, or needs more of the face to move.", "A path with a saddle 0.28 eV lower was passed over, for its poorer product or its other stages.", "The step C₃H₉OSi* + H* → C₃H₁₀OSi uses up a cell's 2 remaining acidic H, so by itself it can take at most 2 of its 4 molecules, and only thins the layer.", "The layer is crowded, in that its weakest molecule gains 0.4 eV less than a lone one in r²SCAN+rVV10. Any one molecule's loss can relieve that, so a fast loss may only thin the layer."]}}, "loss_by_H₂": {"equation": "C₃H₉Si* + H₂ → C₃H₁₀Si + H*", "doubts": ["Some of these results are doubtful; see the notes after them."], "reaction_energy_with_the_by_product_in_the_gas_eV": {"rev-vdW-DF2": 1.13, "optB88-vdW": 1.4, "HSE06-D3(BJ)": 1.21, "ωB97M-V": 1.29}, "vibrations": "calculated", "log10_rate_per_molecule_per_second": {"rev-vdW-DF2": [-24.9, -19.4, -15.7], "optB88-vdW": [-25.6, -20.0, -16.1], "HSE06-D3(BJ)": [-25.7, -16.2], "ωB97M-V": [-27.4, -21.4, -17.4]}, "notes_on_the_results": {"doubts": ["The layer is crowded, in that its weakest molecule gains 0.4 eV less than a lone one in r²SCAN+rVV10. Any one molecule's loss can relieve that, so a fast loss may only thin the layer."]}}}}, "precursor_on_a_full_layer": {"Co(0001)": {"note": "These take the layer as given, though r²SCAN+rVV10 doesn't show it to stay at 150 or 250 or 350 °C.", "cell": "1.47 nm², with 175 atoms in the slab and its layer, 2×2 k-points and a cutoff of 540 eV", "doubts": ["Some of these results are doubtful; see the notes after them."], "not_searched": ["No attack on the inhibitor was searched, since none of the usual sorts suits it and this precursor."], "whole_molecule": {"held_by": "bonding of its C to the face's Co, bonding of its Co to the face's Co and bonding of its O to the face's Co", "shortest_distances_Å": {"its C to the face's Co": 1.89}, "height_of_its_Co_above_the_undisturbed_layer's_highest_heavy_atom_Å": -3.1, "bader_charge_of_the_bound_molecule_e": -2.81, "binding_energy_eV": {"r²SCAN+rVV10": -2.57, "rev-vdW-DF2": -2.71, "optB88-vdW": -2.72, "spread": "0.15 eV (6%)"}, "vibrations": "estimated", "desorption": {"log10_prefactor_per_second_at_250_C": 23.4, "log10_rate_constant_per_second": {"r²SCAN+rVV10": [-6.9, -1.0, 2.9], "rev-vdW-DF2": [-8.6, -2.4, 1.7], "optB88-vdW": [-8.7, -2.5, 1.6], "spread": [1.8, 1.5, 1.3]}}}, "fastest_reaction_by_r²SCAN+rVV10_at_250_C": {"equation": "CCTBA → C₁₂H₉Co₂O₆* + H*, by C–H scission", "doubts": ["Some of these results are doubtful; see the notes after them."], "sort": "scission of one of its C–H bonds", "lengths_at_its_top_Å": {"C–H, parting": 1.52}, "reaction_energy_eV": {"r²SCAN+rVV10": -3.22, "rev-vdW-DF2": -3.43, "optB88-vdW": -3.42, "spread": "0.21 eV (7%)"}, "vibrations": "estimated", "log10_prefactor_per_second_at_250_C": 12.7, "notes_on_the_results": {"doubts": ["The search moved inhibitors by up to 3.8 Å across the face, and the energies include that. No barrier to those moves was calculated, so the layer may block more than this shows."]}}, "notes_on_the_results": {"doubts": ["The search moved inhibitors by up to 3.7 Å across the face, and the energies include that. No barrier to those moves was calculated, so the layer may block more than this shows."]}}, "SiO₂": {"note": "These take the layer as given, though r²SCAN+rVV10 doesn't show it to stay at 350 °C.", "cell": "1.45 nm², with 149 atoms in the slab and its layer, 1×1 k-points and a cutoff of 540 eV", "not_searched": ["No attack on the inhibitor was searched, since none of the usual sorts suits it and this precursor."], "whole_molecule": {"held_by": "no bond or hydrogen bond, going by distances", "shortest_distances_Å": {"its O to an inhibitor's H": 2.5}, "height_of_its_Co_above_the_undisturbed_layer's_highest_heavy_atom_Å": 1.9, "bader_charge_of_the_bound_molecule_e": -0.02, "binding_energy_eV": {"r²SCAN+rVV10": -0.63, "rev-vdW-DF2": -0.55, "optB88-vdW": -0.91, "HSE06-D3(BJ)": -0.67, "spread": "0.36 eV (57%)"}, "vibrations": "estimated", "desorption": {"log10_rate_constant_per_second": {"r²SCAN+rVV10": [12.7, "at once", "at once"], "rev-vdW-DF2": ["at once", "at once", "at once"], "optB88-vdW": [9.4, 11.2, 12.5], "HSE06-D3(BJ)": [12.2, "at once", "at once"]}}}}}, "precursor_on_a_layer_with_one_molecule_missing": {"Co(0001)": {"note": "These take the layer as given, though r²SCAN+rVV10 doesn't show it to stay at 150 or 250 or 350 °C.", "cell": "1.47 nm², with 154 atoms in the slab and its layer, 2×2 k-points and a cutoff of 540 eV", "not_searched": ["No attack on the inhibitor was searched, since none of the usual sorts suits it and this precursor."], "whole_molecule": {"held_by": "bonding of its C to the face's Co, bonding of its Co to the face's Co and bonding of its O to the face's Co", "shortest_distances_Å": {"its C to the face's Co": 1.83}, "height_of_its_Co_above_the_undisturbed_layer's_highest_heavy_atom_Å": -3.0, "bader_charge_of_the_bound_molecule_e": -2.65, "binding_energy_eV": {"r²SCAN+rVV10": -4.58, "rev-vdW-DF2": -4.6, "optB88-vdW": -4.51, "spread": "0.09 eV (2%)"}, "vibrations": "estimated", "desorption": {"log10_prefactor_per_second_at_250_C": 22.0, "log10_rate_constant_per_second": {"r²SCAN+rVV10": [-32.3, -21.9, -14.9], "rev-vdW-DF2": [-32.5, -22.1, -15.0], "optB88-vdW": [-31.6, -21.3, -14.4], "spread": [0.9, 0.8, 0.6]}}}, "fastest_reaction_by_r²SCAN+rVV10_at_250_C": {"equation": "CCTBA → Co₂(CO)₅(C₆H₁₀)* + CO*, where the product has changes beyond this equation (1 C–H bond parted)", "doubts": ["Some of these results are doubtful; see the notes after them."], "sort": "scission of its Co–CO bond", "vibrations": "estimated", "notes_on_the_results": {"doubts": ["No barrier was found on the path to its product, so its rate is an upper limit.", "That nothing hinders its way from the gas is the learned potential's finding alone.", "Other bonds changed too, or an inhibitor was pushed up, and the energies include that."]}}, "other_reactions": [{"equation": "CCTBA → C₁₂H₉Co₂O₆* + H*, by C–H scission"}, {"equation": "CCTBA → its products* (C–H parted)", "doubts": ["Some of these results are doubtful; see the notes after them."], "notes_on_the_results": {"doubts": ["No barrier was found.", "That nothing hinders its way from the gas is the learned potential's finding alone."]}}]}, "SiO₂": {"note": "These take the layer as given, though r²SCAN+rVV10 doesn't show it to stay at 350 °C.", "cell": "1.45 nm², with 137 atoms in the slab and its layer, 1×1 k-points and a cutoff of 540 eV", "not_searched": ["No attack on the inhibitor was searched, since none of the usual sorts suits it and this precursor."], "whole_molecule": {"held_by": "no bond or hydrogen bond, going by distances", "shortest_distances_Å": {"its H to the face's O": 2.47}, "height_of_its_Co_above_the_undisturbed_layer's_highest_heavy_atom_Å": 2.1, "bader_charge_of_the_bound_molecule_e": -0.02, "binding_energy_eV": {"r²SCAN+rVV10": -0.85, "rev-vdW-DF2": -0.79, "optB88-vdW": -1.18, "HSE06-D3(BJ)": -0.94, "ωB97M-V": -0.94, "spread": "0.39 eV (46%)"}, "vibrations": "estimated", "desorption": {"log10_prefactor_per_second_at_250_C": 18.9, "log10_rate_constant_per_second": {"r²SCAN+rVV10": [10.1, 11.8, 12.9], "rev-vdW-DF2": [10.9, 12.4, "at once"], "optB88-vdW": [6.1, 8.6, 10.2], "HSE06-D3(BJ)": [9.0, 10.9, 12.2], "ωB97M-V": [9.1, 11.0, 12.2], "spread": [4.8, 3.8, null]}}}, "other_reactions": [{"equation": "O–H* + CCTBA → O–Co₂(CO)₆(C₆H₁₀·H)*", "notes_on_the_results": {"doubts": ["It rises to its products, with no saddle.", "At 250 °C its product mostly falls back."]}}]}}, "comparison": {"about": "These are calculated steps on ideal slabs, and no forecast of whether or where a film grows, even where the methods agree. A rule that we built on such steps called 22 of 50 published cases of selective deposition rightly (44%), where always saying “no selectivity” gets 25. What follows comes from the same states as the rates above. The precursor's uptake is how often an empty site gains it for at least a second. Where the bound molecule stays that long, every collision is assumed to count, less any that a calculated saddle before that state turns back. Otherwise it's the collisions times the chance of its likeliest reaction that leaves its central atom there. It has a range where a product can fall back or carry that atom off, or where the whole molecule, if it ignored its neighbours, would fill most sites but leaves within a second, as the further step that uses that state up takes a second or no time. Where r²SCAN+rVV10 has a by-product leave within that second, its calculated exit is the further step, and gives no range. By our own criterion the inhibitor stays where a lone molecule takes the layer's form within 100 s at 100 Pa, and then can't return to the gas within a second. A form that loses an H to a metal, or an acidic one to a bare metallic nitride's N or a metal's adsorbed O (whose hop to the metal is assumed), stays instead unless it's over 0.2 eV uphill in free energy, with that H adsorbed or gone as H₂ at 0.1 Pa, and always where we lack the H's energy. The layer is then taken to be complete, unless heat removes one of its molecules, or takes one over the top of a scission on a metal (other than a β hydrogen's), within a second, which may only thin it, and the precursor then has no rate. Nor has it where a form that wouldn't last crosses such a top, or loses one of two fragments other than H, sooner than it returns to the gas. Otherwise, where no form stays the surface is taken to be clean, though a few molecules may still break there, and where only another form does, whose layer wasn't calculated, the precursor has no rate. A layer is full by our own cut-off on what a further molecule gains, and a missing molecule's site is as it was before the inhibitor came. Further bonds, cross-links and reactions of a molecule's leftover ligands are left out, and only a few sorts of loss were searched. A form that has given off a by-product is assumed not to return, though on a hydroxylated oxide it might, by taking a neighbouring OH's proton.", "the_inhibitor's_fate": {"Co(0001)": {"note": "These leave out a possible way of decomposing, which wasn't searched.", "r²SCAN+rVV10": ["thins or decomposes", "thins or decomposes", "thins or decomposes"], "rev-vdW-DF2": ["thins or decomposes", "thins or decomposes", "has no known fate (its layer's energies and a lone molecule's disagree)"], "optB88-vdW": ["thins or decomposes", "thins or decomposes", "has no known fate (its layer's energies and a lone molecule's disagree)"]}, "SiO₂": {"r²SCAN+rVV10": ["stays", "stays", "is thinned by heat"], "rev-vdW-DF2": ["stays", "stays", "is thinned by heat"], "optB88-vdW": ["stays", "stays", "is thinned by heat"], "HSE06-D3(BJ)": ["stays", "stays", "is thinned by heat"], "ωB97M-V": ["stays", "stays", "is thinned by heat"]}}, "log10_of_the_precursor's_uptake_on_Co(0001)_over_that_on_SiO₂": {"without the inhibitor": {"r²SCAN+rVV10": ["12.2 to 13.6", 11.8, 10.6], "rev-vdW-DF2": [13.5, 11.7, 10.5], "optB88-vdW": [8.5, 7.7, 7.2], "spread": [5.1, 4.1, 3.4]}}, "at_250_C": {"the inhibitor": "By r²SCAN+rVV10, on Co(0001) the inhibitor thins or decomposes, and on SiO₂ it stays. On Co(0001) the layer's form lasts only if the H that it loses is carried off. On Co(0001) heat breaks up a better-held molecule of the layer in very roughly 10^-3 s (C₅H₁₄NSi* → CH₃* + C₄H₁₁NSi*, +0.1 eV), though its fragments may rejoin. What that leaves can differ from the calculated gap. On SiO₂ the inhibitor's own barrier is rough, as its top is no saddle. On SiO₂ heat removes a better-held molecule of the layer in very roughly 10^1 s (C₃H₉OSi* + H* → C₃H₁₀OSi, +2.2 eV), but that uses up the acidic H, and so only thins it. What that leaves can differ from the calculated gap. On SiO₂ one more molecule would still lower the free energy, by about 0.5 eV. On SiO₂ our full layer is denser than most measured trimethylsilyl layers on silica, so a real one may block far less.", "without the inhibitor": "By r²SCAN+rVV10, on Co(0001) the precursor binds by 4.6 eV and stays, and is assumed to be taken up at every collision, which is an upper limit, as any barrier on its way in is left out. On SiO₂ the precursor is taken up by reacting (CCTBA → Co₂(CO)₅(C₆H₁₀)* + CO), at very roughly 10^-8 s⁻¹. On SiO₂ the top is approximate, so the rate is rough. Its calculated uptake is at least tenfold faster on Co(0001) by all 3 methods."}}}